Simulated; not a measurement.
{"formula": "AgBi2F12", "space_group": "P-1", "property": "one free layer's structure and bands, and the energy to peel it off the crystal", "method": {"name": "r²SCAN+rVV10, with HSE06 for the gap that is marked so", "program": "dft", "known_error": "Layers with moments or a Hubbard U are all but untested against measurement, and in our tests of r²SCAN+rVV10 on others its exfoliation energies lay within the wide scatter of measurements for three crystals and 35% under the one measurement for a fourth, the gaps of 11 monolayers were on average a fifth narrower than tunnelling spectra give on a substrate (which itself narrows them), and the ionisation energies of three dichalcogenides were within 0.15 eV of the usual values on a substrate, so that with the narrow gaps their affinities came out 0.4 to 0.6 eV too large, while wide-gap BN's ionisation energy was 1.5 eV too small. Those tests were all without HSE06."}, "notes": ["The gap is called direct or indirect in the zone of the layer's magnetic cell.", "Here k is in the reciprocal vectors of the layer's cell.", "The layer's other figures leave out spin–orbit coupling.", "The free layer keeps the order of spins that it has within the crystal, and no other was tried.", "The shortest contact between the crystal's layers is F–F.", "The layer was relaxed with about 14 Å of vacuum between its images, keeping its symmetry, and wasn't tested for distortions or unstable vibrations. Its cell is converged to about 0.3% by its stress, with any steps made between relaxations in fixed cells.", "The space group and the ground state are the bulk crystal's, as are the sizes of the errors in the later notes, though their warnings about the method hold for the layer too.", "The remaining notes are on the crystal's structure and ground state.", "Without a U, the gap in r²SCAN+rVV10 of a compound with moments on an open d shell can be several times too narrow.", "r²SCAN+rVV10 can choose the wrong magnetic order, or give one to a crystal that really has none."], "caution": "Some of these results are doubtful; see the notes after them.", "structure": {"free_layer": {"layer_group_in_its_standard_setting": "p-1", "cell": {"a": 5.893, "b": 8.646, "gamma": 95.07}, "columns": ["element", "x", "y", "height_Å", "moment_within_its_sphere_μB"], "atoms": [["Ag", 0.0, 0.0, 0.0, 0.6], ["Ag", 0.5, 0.5, 0.0, -0.6], ["Bi", 0.434, 0.8477, -2.348, 0.0], ["Bi", 0.934, 0.3477, -2.348, 0.0], ["Bi", 0.066, 0.6523, 2.348, 0.0], ["Bi", 0.566, 0.1523, 2.348, 0.0], ["F", 0.4154, 0.9756, -3.955, 0.0], ["F", 0.9154, 0.4755, -3.955, 0.0], ["F", 0.0611, 0.1687, -3.193, 0.0], ["F", 0.5611, 0.6687, -3.193, 0.0], ["F", 0.1125, 0.7601, -2.371, 0.0], ["F", 0.6125, 0.2601, -2.371, 0.0], ["F", 0.2417, 0.4499, -1.862, 0.0], ["F", 0.7417, 0.9499, -1.862, 0.0], ["F", 0.3126, 0.0122, -1.067, 0.07], ["F", 0.8126, 0.5122, -1.067, -0.07], ["F", 0.4714, 0.7319, -0.52, -0.08], ["F", 0.9715, 0.2319, -0.52, 0.08], ["F", 0.0285, 0.7681, 0.52, 0.08], ["F", 0.5285, 0.2681, 0.52, -0.08], ["F", 0.1873, 0.4878, 1.067, -0.07], ["F", 0.6874, 0.9878, 1.067, 0.07], ["F", 0.2583, 0.0501, 1.862, 0.0], ["F", 0.7583, 0.5501, 1.862, 0.0], ["F", 0.3875, 0.7399, 2.371, 0.0], ["F", 0.8875, 0.2399, 2.371, 0.0], ["F", 0.4389, 0.3313, 3.193, 0.0], ["F", 0.9389, 0.8313, 3.193, 0.0], ["F", 0.0846, 0.5244, 3.955, 0.0], ["F", 0.5846, 0.0244, 3.955, 0.0]], "relaxed_in": "r²SCAN+rVV10"}, "bulk_crystal": {"cell": {"a": 5.022, "b": 5.487, "c": 8.683, "alpha": 76.92, "beta": 89.77, "gamma": 66.97}, "sites": [["Ag", "1a", 0, 0, 0], ["Bi", "2i", 0.2297, 0.5286, 0.719], ["F", "2i", 0.1843, 0.2378, 0.2784], ["F", "2i", 0.1663, 0.2659, 0.6169], ["F", "2i", 0.1941, 0.2817, 0.9347], ["F", "2i", 0.2968, 0.7497, 0.8711], ["F", "2i", 0.3142, 0.7602, 0.5342], ["F", "2i", 0.3459, 0.7023, 0.2204]], "relaxed_in": "r²SCAN+rVV10", "starting_structure": "a measured one from the Crystallography Open Database"}}, "values": {"exfoliation_energy_meV_per_Å2": 19.7, "exfoliation_energy_meV_per_atom": 33, "layer_band_gap_eV": 1.14, "layer_gap_is_direct": null, "layer_least_direct_gap_eV": 1.17, "layer_least_direct_gap_at": "k = (0, 0.5)", "layer_band_gap_hse06_eV": 2.94, "layer_band_gap_with_spin_orbit_eV": 1.13, "layer_ionisation_energy_eV": 9.89, "layer_electron_affinity_eV": 8.75, "layer_magnetic_order": "antiferromagnetic", "layer_thickness_between_outermost_nuclei_Å": 7.91, "layer_strain_when_freed_percent": {"least": -1.4, "greatest": 1.5}, "layer_spacing_in_the_crystal_Å": 8.42, "shortest_contact_between_layers_Å": 2.8}, "ground_state": {"method": "r²SCAN+rVV10", "program": "dft", "energy_above_hull_meV_per_atom": 0, "magnetic_order": "antiferromagnetic"}, "notes_on_the_results": {"notes": ["The layer's gap comes out indirect, with its valence top at Γ and its conduction bottom at k = (0.5, 0), but by under 0.1 eV, too little for the method to settle.", "In HSE06, by the DFT code, at the same positions and without spin–orbit coupling, the layer's gap is 2.94 eV. The crystal's gap in HSE06 is 2.86 eV.", "In the DFT code's r²SCAN+rVV10, the layer's gap is 1.13 eV with spin–orbit coupling and 1.14 eV without. The run with it was started with the spins along the layer's normal.", "The cell given is the layer's magnetic one, with 2 times the area of its chemical cell."]}, "run_times": {"this_property": ["r²SCAN+rVV10 single point, 9 runs (30 atoms, spin-polarised): from 19 s (48 k-points) to 47 s (8 k-points, cell with vacuum) on 16 vCPUs, summing to 5.2 min.", "r²SCAN+rVV10 relaxation in a fixed cell, 6 runs (30 atoms, 12 k-points, spin-polarised, cell with vacuum): from 2.1 min (4 steps) to 3.9 min (6 steps) on 16 vCPUs, summing to 19 min.", "r²SCAN+rVV10 single point with band energies, 4 runs (30 atoms, 12 k-points, spin-polarised, cell with vacuum): from 56 s (bands at 44 k-points) to 80 s (bands at 48 k-points) on 16 vCPUs (AMD EPYC), summing to 4.6 min.", "HSE06 single point with band energies (30 atoms, 6 k-points, bands at 1 k-point, spin-polarised, cell with vacuum): 6.1 min on 32 vCPUs (Intel Xeon).", "HSE06 single point with band energies (30 atoms, 18 k-points, bands at 3 k-points, spin-polarised): 5.1 min on 16 vCPUs (AMD EPYC).", "r²SCAN+rVV10+SOC single point with band energies (30 atoms, 8 k-points, bands at 14 k-points, cell with vacuum): 5.1 min on 16 vCPUs (AMD EPYC).", "Together these used 14 vCPU-hours."]}}